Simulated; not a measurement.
{"formula": "MgPd2Au", "space_group": "Fm-3m", "property": "relaxed structure and formation energy", "method": {"name": "r²SCAN", "program": "dft", "known_error": "On alloys and other crystals with few anions or none in our tests, it missed measured formation enthalpies by 0.05 eV per atom and volumes by 1.5% on average. Its competing phases and elements may have used any of our builds. Put on one zero, their energies agreed within 0.13 meV per atom in nine of ten, but about one magnetic run in fifty ended in another state."}, "notes": ["A learned potential took the relaxation's first steps, and DFT finished it. No distortion of lower symmetry was looked for, except any that an order of spins or orbitals brings, so the crystal may be unstable against one.", "The values with spin–orbit coupling rest on a further run, with no atom moved. All the others leave it out.", "The hull is built from a list of measured and predicted phases of these elements, in the same method. Most of those were relaxed by a learned potential and then loosely by DFT, which in a few left the potential's cell as it was.", "In our tests the cohesive energies of 22 transition metals missed by 0.4 eV per atom on average, and a compound carries its elements' errors in proportion.", "The states at the Fermi level are averaged over about 0.1 eV.", "The formation energy is relative to hcp Mg, fcc Pd (ferromagnetic in r²SCAN, unlike the real metal; the moments lower that metal by about 10 meV per Pd atom) and fcc Au.", "The relaxed crystal is itself among the listed phases, one from the Materials Project."], "caution": "Some of these results are doubtful; see the notes after them.", "values": {"formation_energy_eV_per_atom": -0.501, "energy_above_hull_meV_per_atom": 40, "cohesive_energy_eV_per_atom": 3.83, "band_gap_eV": 0.0, "states_at_fermi_level_per_eV_per_atom": 0.2, "unenhanced_sommerfeld_coefficient_mJ_per_K2_per_mol_of_atoms": 0.46, "density_g_per_cm3": 11.29, "volume_Å3_per_atom": 15.96, "magnetic_order": "none", "formation_energy_with_spin_orbit_eV_per_atom": -0.504, "band_gap_with_spin_orbit_eV": 0.0, "states_at_fermi_level_with_spin_orbit_per_eV_per_atom": 0.2, "dimensions_of_bonding": 3, "is_polar": false, "nearest_neighbours_Å": {"Mg–Pd": 2.75, "Pd–Au": 2.75}, "neighbours": {"Mg": "8 Pd at 2.75 Å and 6 Au at 3.17 Å", "Pd": "4 Mg at 2.75 Å, 4 Au at 2.75 Å and 6 Pd at 3.17 Å", "Au": "8 Pd at 2.75 Å and 6 Mg at 3.17 Å"}, "lowest_mixture_of_other_formulas": [{"formula": "Mg2Pd3Au3", "space_group": "Pmmm", "share_of_atoms": 0.667, "formation_energy_eV_per_atom": -0.554, "structure_is_from": "OQMD"}, {"formula": "MgPd3", "space_group": "I4/mmm", "share_of_atoms": 0.333, "formation_energy_eV_per_atom": -0.471, "structure_is_from": "the Materials Project"}], "energy_above_that_mixture_meV_per_atom": 26}, "structure": {"cell": {"a": 6.344}, "sites": [["Mg", "4a", 0, 0, 0], ["Pd", "8c", 0.25, 0.25, 0.25], ["Au", "4b", 0.5, 0.5, 0.5]], "relaxed_in": "r²SCAN", "before_relaxation": {"source": "a calculated one from the Open Quantum Materials Database", "space_group": "Fm-3m", "cell": {"a": 6.392}, "sites": [["Mg", "4a", 0, 0, 0], ["Pd", "8c", 0.25, 0.25, 0.25], ["Au", "4b", 0.5, 0.5, 0.5]]}}, "notes_on_the_results": {"notes": ["The crystal lies 40 meV per atom above another structure of this formula, one from OQMD in space group P4/mmm. That structure has a formation energy of −0.541 eV per atom and 15.8 Å³ per atom, and is listed with 4 atoms in its primitive cell. On its own mesh of k-points, that structure's gap is zero in r²SCAN.", "No lower state came from starting with parallel spins."]}, "run_times": {"relaxation_and_ground_state": ["The learned potential PET-MAD, first guess at the structure, which DFT may not use (4 atoms): 17 s on 4 vCPUs (Intel Xeon).", "r²SCAN single point, 4 runs (4 atoms): from 5 s (5×5×5 k-mesh, spin-polarised) to 6 s (8×8×8 k-mesh, spin-polarised, light settings) on 4 vCPUs (Intel Xeon), summing to 22 s.", "r²SCAN relaxation, 2 runs (4 atoms): 7 s (9×9×9 k-mesh, 5 steps) and 12 s (15×15×15 k-mesh, 2 steps) on 4 vCPUs (Intel Xeon).", "r²SCAN single point with band energies (4 atoms, 9×9×9 k-mesh, bands at 132 k-points): 9 s on 4 vCPUs (Intel Xeon).", "r²SCAN single point with density of states (4 atoms, 13×13×13 k-mesh): 10 s on 4 vCPUs (Intel Xeon).", "r²SCAN+SOC single point with density of states (4 atoms, 13×13×13 k-mesh): 5 s on 16 vCPUs (AMD EPYC).", "Together these used 6.5 vCPU-minutes."]}}